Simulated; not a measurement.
{"formula": "CeThSn6", "space_group": "P4/mmm", "property": "electric field gradients and quadrupole couplings", "method": {"name": "r²SCAN", "program": "dft", "known_error": "In our tests on 74 crystals, none a known magnet or with a U, 83 quadrupole couplings lay typically 10% from the measured ones, but small ones can be far off, and in four salts with nearly degenerate d orbitals Fe's Mössbauer splittings were mostly 1.6 to 3 times too large."}, "notes": ["Spin–orbit coupling is left out, which can move the gradients at and beside Ce, Th and Sn. In our tests it moved some heavy elements' by next to nothing, and Bi's in Bi₂Se₃ by over half.", "The gradients are those of the magnetic state, whose order, uneven filling of the orbitals or slight distortion can give a site a gradient or an asymmetry that the structure's symmetry forbids.", "The remaining notes are on the crystal's structure and ground state.", "r²SCAN leaves the 4f electron of trivalent Ce at the Fermi level, which can make an insulator a metal. A partly filled 4f shell has several states in r²SCAN, and a calculation can end in one that is up to 0.1 eV per atom above the lowest. r²SCAN puts grey tin, the reference for Sn, about 0.1 eV per atom too far below white tin, the metal (against the real difference in Mehl et al., arXiv:2010.07168). So a metal's formation energy can be about 0.1 eV too high for each Sn atom, as our fit to measured intermetallics also finds, with a wide scatter. That changes its energy above the hull only where elemental Sn is a competing phase.", "r²SCAN can give a metal moments that are too large, or that the real one lacks, and can choose the wrong order."], "caution": "Some of these results are doubtful; see the notes after them.", "structure": {"cell": {"a": 4.75, "c": 9.426}, "sites": [["Ce", "1a", 0, 0, 0], ["Th", "1b", 0, 0, 0.5], ["Sn", "1c", 0.5, 0.5, 0], ["Sn", "1d", 0.5, 0.5, 0.5], ["Sn", "4i", 0, 0.5, 0.2487]], "relaxed_in": "r²SCAN", "starting_structure": "a calculated one from the Alexandria database"}, "values": {"sites": null}, "ground_state": {"method": "r²SCAN", "program": "dft", "energy_above_hull_meV_per_atom": 10, "magnetic_order": "antiferromagnetic"}, "notes_on_the_results": {"notes": ["The gradients are for atoms at rest. Vzz is the tensor's principal value of largest size, in 10²¹ V/m², and η its asymmetry. C_Q is the size of eQVzz/h, for ²²⁹Th, which has spin 5/2 and Q = +3110 mb (Stone, IAEA, INDC(NDS)-0833, 2021). A site's number counts its element's sites in the structure's order. None is given as a value, since a gradient at Th didn't settle.", "The gradient at Th didn't settle, since its Vzz of about −0.55 changes by 0.59 on a coarser mesh of k-points.", "Vzz at other sites: Ce +0.25, Sn1 +17.0, Sn2 +20.6, Sn3 +19.0. Vzz at Ce is unsure, since the f shell may be partly filled, and this calculation can't be relied on for which of its orbitals are filled.", "At another element's site that isn't called unsure, a coarser mesh of k-points may change the gradient by up to a quarter, or by 0.04 × 10²¹ V/m² where it is small."]}, "run_times": {"this_property": ["r²SCAN single point with electric field gradients, 2 runs (32 atoms, spin-polarised): 39 s (72 k-points) and 1.9 min (128 k-points) on 16 vCPUs (AMD EPYC)."]}}